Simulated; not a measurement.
{"formula": "K2CrNp2S6", "space_group": "C2/m", "property": "Mössbauer parameters", "of": {"nucleus": "237Np"}, "method": {"name": "r²SCAN+rVV10", "program": "dft", "known_error": "In our tests its isomer shifts missed 6 measured ones by 6 mm/s on average, of a range of 92."}, "notes": ["The parameters are for atoms at rest. They are calculated with harder PAW data than usual. Velocities are for the γ ray of 59.54 keV. The coupling is eQVzz, for the ground level's tabulated quadrupole moment Q of +3886 mb (Stone, IAEA, INDC(NDS)-0833, 2021).", "The isomer shift is against NpAl₂, from the density at the nucleus by a straight line that is fitted to the measured shifts of 6 sites. So few sites, of which only one is in a metal, make the known error itself unsure. The one of Np(VI) was missed by 16 mm/s when it was left out of the fit. We haven't compared this nucleus's calculated couplings with measured ones.", "Spin–orbit coupling is left out, which can move the gradients at and beside Np. In our tests it moved some heavy elements' by next to nothing, and Bi's in Bi₂Se₃ by over half.", "The gradients are those of the magnetic state, whose order, uneven filling of the orbitals or slight distortion can give a site a gradient or an asymmetry that the structure's symmetry forbids.", "A range runs over a site's atoms, which the magnetic state makes differ.", "The remaining notes are on the crystal's structure and ground state.", "A partly filled 5f shell has several states in r²SCAN, and a calculation can end in one that is up to 0.1 eV per atom above the lowest, with another gap and another ranking of the magnetic orders.", "The ground state's moments on neptunium are the spins alone, without the orbital moments that spin–orbit coupling brings. The real moments on neptunium, and their order, may be quite different, or they may vanish.", "r²SCAN puts the filled 5f levels of neptunium too high and the empty ones too low, so the real gap may be much wider than r²SCAN's.", "The ground state's two gaps alone don't show whether spin–orbit coupling has inverted the bands.", "With spin–orbit coupling a gap in r²SCAN+rVV10 is usually too narrow, unless the bands are inverted, so it needn't be nearer the real one than the gap without.", "r²SCAN+rVV10 can choose the wrong magnetic order, or give one to a crystal that really has none."], "caution": "The crystal's structure or ground state is in some doubt; see the notes after the results.", "values": {"sites": {"Np": {"isomer_shift_mm_per_s": {"from": -4, "to": 15}, "quadrupole_coupling_mm_per_s": null}}}, "structure": {"cell": {"a": 6.767, "b": 11.53, "c": 7.749, "beta": 107.34}, "sites": [["K", "4g", 0, 0.1718, 0], ["Cr", "2c", 0, 0, 0.5], ["Np", "4h", 0, 0.3336, 0.5], ["S", "4i", 0.2345, 0, 0.3084], ["S", "8j", 0.2201, 0.1527, 0.6935]], "relaxed_in": "r²SCAN+rVV10", "starting_structure": "a calculated one from the Alexandria database"}, "ground_state": {"method": "r²SCAN+rVV10", "program": "dft", "energy_above_hull_meV_per_atom": 70, "magnetic_order": "ferromagnetic", "kind_of_order_is_decided_in_this_method": false}, "notes_on_the_results": {"notes": ["At Np the calculation gives a quadrupole coupling eQVzz of +33.28 to +40.91 mm/s, from Vzz = +17.0 to +20.9 and η = 0.04 to 0.34, with Vzz in 10²¹ V/m².", "No quadrupole coupling is given as a value, since the f shell may be partly filled, and this calculation can't be relied on for which of its orbitals are filled.", "No hyperfine field is given, since at Np it usually comes mostly from the 5f electrons' orbital moment, which needs spin–orbit coupling.", "The remaining notes are on the crystal's structure and ground state.", "The magnetic order is undecided, since an order that lay near or below parallel spins in rougher runs has no final run on this structure.", "Relaxing the crystal in its magnetic order failed or led to another order, so its structure is not its own minimum.", "A distortion to a lower symmetry shifts atoms by up to 0.07 Å, which is averaged out in the structure that is given."]}, "run_times": {"this_property": ["r²SCAN+rVV10 single point with electric field gradients (11 atoms, 360 k-points, spin-polarised, 800 eV cutoff): 11 min on 16 vCPUs (Intel Xeon)."]}}